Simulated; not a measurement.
{"formula": "Ca6MnN5", "space_group": "P6_3/mcm", "property": "band gap", "method": {"name": "HSE06, without phonons or spin–orbit coupling", "program": "dft", "known_error": "In our tests on 44 magnetic insulators of 3d metals, HSE06 missed the measured gap, mostly an edge of absorption, by 0.7 eV on average, and was usually too wide."}, "notes": ["Whether the gap is direct is judged in the zone of the magnetic cell, which is twice as large as the crystal's primitive cell and folds its bands.", "The remaining notes are on the crystal's structure and ground state.", "r²SCAN can choose the wrong magnetic order, or give one to a crystal that really has none."], "values": {"band_gap_eV": 2.38, "gap_type": "direct", "least_direct_gap_eV": 2.38}, "structure": {"cell": {"a": 6.193, "c": 12.26}, "sites": [["Ca", "12k", 0.396, 0, 0.1189], ["Mn", "2a", 0, 0, 0.25], ["N", "4d", "1/3", "2/3", 0], ["N", "6g", 0.7142, 0, 0.25]], "relaxed_in": "r²SCAN", "starting_structure": "a calculated one from the Materials Project"}, "ground_state": {"method": "r²SCAN", "program": "dft", "energy_above_hull_meV_per_atom": 0, "band_gap_eV": 1.32, "magnetic_order": "antiferromagnetic"}, "run_times": {"this_property": ["HSE06 single point (48 atoms, 8 k-points, spin-polarised): 34 s on 32 vCPUs (AMD EPYC)."]}}